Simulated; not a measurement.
{"property": "core-level binding energies and their shifts (XPS)", "surface": "amorphous HfO₂ with 6.7 F per nm²", "species": "MoO2Cl2 (dichlorodioxomolybdenum), adsorbed whole. 2 of its O are each bonded to 1 Hf of the surface; its Mo is bonded to 1 F of the surface.", "structure_from": "r²SCAN+rVV10 in our DFT code relaxed it, after a search with a learned potential. It's the lowest structure found in which the adsorbate stays whole, but the search also met a lower product of a reaction. In that functional it lies at -1.47 eV from the clean slab and the free adsorbate.", "series": ["Core levels after adsorption of compounds of Mo on amorphous HfO₂ with 6.7 F per nm², changing the ligands", "Core levels after adsorption of MoO2Cl2 on amorphous HfO₂, changing how the surface is ended"], "slab": "The slab was cut from a glass that the learned potential PET-MAD-S 1.6 quenched from the melt, and that r²SCAN+rVV10 relaxed to zero stress. Its lower part is held, and carries three split water molecules. That potential placed the water, and annealed the slab, and r²SCAN+rVV10 then chose among several forms. The top's F atoms took the places of the hydroxyls from four split water molecules. Here its cell has 57 O, 28 Hf, 8 F, 6 H, Mo and 2 Cl in all, on 1.19 nm², which makes 0.84 of the added species per nm². This is one patch of 1.2 nm² of one glass, whose sites differ from each other and from other patches'. The clean face is metastable, as a rearranged form of a slab of 97 atoms lies about 0.3 eV lower in r²SCAN+rVV10.", "definition": "A binding energy is the energy that takes one electron out of that atom's core shell, with the other electrons relaxed and the nuclei held, as in the main line of an X-ray photoelectron spectrum (XPS). It counts from the clean face's vacuum level, with the substrate's own lines held where they are on the clean face, as spectra are aligned in practice. A measured spectrum counts from the sample's Fermi level, and so lies several eV lower, so it's the distances between the lines here, the substrate's included, that compare with one. A shift is this line less the other, so that a positive one is a higher binding energy. Its initial-state part is the change in the depth of the shell's Kohn–Sham level without a hole, and its final-state part is the rest, which is negative where the hole is better screened. Satellites, multiplets and vibrations are left out.", "method": "Plane-wave PAW DFT in VASP 6.6.1, in r²SCAN, HSE06 and PBEsol, all on that one structure, with a cutoff of 450 eV, real-space projectors, Gaussian smearing of 0.05 eV, the Γ point, and the Coulomb kernel cut off across the vacuum. The PAW files are O, Hf_sv_GW, F, H, Mo_sv and Cl_GW. Each energy is the difference of two self-consistent total energies, with and without the hole (ΔSCF). The hole is spherical and has no spin, and the rest of the core is frozen. The runs have no spin. The electron leaves the slab. Our own classical correction turns the thin slab, with a hole in every cell, into a thick solid with one hole. It treats the hole as a charge in a layered dielectric (after Komsa and Pasquarello, Phys. Rev. Lett. 110, 095505, 2013), whose permittivity is the slab's own answer to a field in r²SCAN. With a hole the bands' fillings are held, with few or no empty bands, so VASP's warnings of too few bands and of their order are expected. The energy is minimised until a step gains under 3 meV, or for at most 16 steps (twice, if those still gain over 30), in PBEsol from the ground state's orbitals, and then in each other functional from the last one's. That aims at the state which grows out of the ground state, though where the hole pulls an empty level down, electrons can drift into it. Charges are Bader's, from critic2, and count the hole's own. They're only a rough guide to a shift, since a hole makes its atom's basin swell, and the border between two atoms of one element moves easily. So a species' gain of Bader electrons overstates what the hole draws from the slab, most of all where its atom is bonded to the surface. A bond here is a distance within about 0.4 Å of the sum of two covalent radii.", "scale": "", "known_errors": "Our lab check was on OH, water and small molecules on oxides, half of them on TiO₂. r²SCAN missed 14 measured shifts between two lines of one element in one sample by 0.30 eV on average, or 11% of their mean size (HSE06 by 0.31 eV and PBEsol by 0.29 eV), and by 1.1 at most, and had the right sign in 14 of the 14 of 0.2 eV or more. It missed 4 distances between lines of unlike elements by 0.34 eV on average, or 0.16% (HSE06 by 0.26 eV and PBEsol by 0.53 eV), and by 0.5 at most. That met our own marks. It had no case like this one, with such a species on this sort of substrate, so these values' errors may be larger. A transition metal's own line in a compound is less sure: r²SCAN missed 6 measured shifts of Ti, Cr, Fe and Co between gases by 0.45 eV on average, or 18% (HSE06 by 0.30 eV). The scale of Mo and Hf is set in a metallic crystal, and carries over to other materials less well. On such scales r²SCAN's binding energies of gases were off from measurements by -0.1 to +0.1 eV for Sn, -1.2 to -0.3 eV for Ti, -1.1 to -0.3 eV for Cr, +0.3 to +0.4 eV for Fe and +0.2 to +0.9 eV for Co (at most 0.3%), and no other element was tested. A distance between such a line and another element's has that error too, and shifts between like compounds should be surer. On the molecules by which we chose the PAW files, r²SCAN's shifts differed on average from those of all-electron PySCF, whose whole core relaxes, by 0.17 eV for Mo (3%; 4 molecules; 0.04 eV in the final-state part alone), 0.03 eV for O (2%; 8 molecules; 0.05 eV in the final-state part alone), 0.09 eV for Cl (3%; 7 molecules; 0.03 eV in the final-state part alone), 0.04 eV for Hf (2%; 3 molecules; 0.25 eV in the final-state part alone) and 0.03 eV for F (3%; 8 molecules; 0.01 eV in the final-state part alone). In tests on a few insulators and semiconductors, a line moved by 0.03 eV on average and 0.16 at most with the holes twice as far apart, at the same coverage (21 holes, in PBEsol); by 0.03 eV on average and 0.10 at most with a thicker slab (9 holes, in PBEsol); by 0.01 eV on average and 0.08 at most with a finer k-mesh (15 holes, in PBEsol); by 0.03 eV on average and 0.13 at most with a cutoff of 600 eV and exact projectors (9 holes, in r²SCAN). Between our thin slabs of one compound, the distance of the substrate's own lines from each other varies by up to about 0.4 eV (0.7 in SrTiO₃). No shift of a surface species from a free molecule was checked against measurements, and such a one also has the error of the face's vacuum level. The lines are for this coverage, and include the field of the species in the other cells. In three PBEsol tests outside metals, a quarter of the coverage moved a line by 0.14 to 0.37 eV, or 14 to 27% of the species' change to the vacuum level. A line also depends on its structure: bonds 0.02 Å shorter moved one molecule's Hf 4f by 0.22 eV.", "substrate": {"about": "Its own lines are of a hole on one atom near the clean slab's middle, which is only 7 Å under its outermost atoms, moved by their initial-state shifts to the mean of that element's atoms there.", "binding_energy_eV": {"Hf 4f7/2": {"r²SCAN": 21.88, "HSE06": 21.89, "PBEsol": 21.55}, "O 1s": {"r²SCAN": 535.63, "HSE06": 535.63, "PBEsol": 535.78}}, "standard_deviation_of_those_atoms'_levels_in_r²SCAN_eV": {"Hf": 0.26, "O": 0.31}, "electronic_permittivity_in_the_slab's_middle_in_r²SCAN": 4.4, "change_of_the_vacuum_level_from_the_clean_face's_in_r²SCAN_eV": -0.54}, "lines": [{"line": "Mo 3d5/2", "atom": "Mo1", "which_is": "Mo in MoO2Cl2, bonded to 2 O and 2 Cl, and to F of the surface", "atoms_like_it_with_itself": 1, "bond_lengths_ang": {"O": [1.71, 1.71], "Cl": [2.23, 2.26], "surface F": [2.18]}, "height_over_the_clean_face's_outermost_heavy_atom_ang": -0.2, "binding_energy_eV": {"r²SCAN": null, "HSE06": null, "PBEsol": null}}, {"line": "O 1s", "atom": "O2", "which_is": "O in MoO2Cl2, bonded to Mo, and to Hf of the surface", "atoms_like_it_with_itself": 2, "bond_lengths_ang": {"Mo": [1.71], "surface Hf": [2.28]}, "height_over_the_clean_face's_outermost_heavy_atom_ang": -0.6, "rerun": "So r²SCAN and HSE06 were run again from r²SCAN's own ground state, which stops sooner, with less of that transfer, and those are the values here. Where a transfer is real, the first value may be the better one. PBEsol's correction for the images takes the new dipole too. At first r²SCAN gave 537.81 eV.", "doubt": "Its energy was slow to settle, probably as electrons drifted into a level that the hole pulls down. So every functional's value may include some or all of that transfer, and a measured line may be split, or lie higher. ", "binding_energy_eV": {"r²SCAN": 538.16, "HSE06": 538.29, "PBEsol": 538.12}, "shifts": [{"from": "the substrate's own line", "eV": {"r²SCAN": 2.53, "HSE06": 2.66, "PBEsol": 2.35}, "initial-state_part_in_r²SCAN_eV": 2.8, "final-state_part_in_r²SCAN_eV": -0.27}, {"from": "free MoO2Cl2's O bonded to Mo", "eV": {"r²SCAN": -0.23, "HSE06": -0.16, "PBEsol": -0.34}, "initial-state_part_in_r²SCAN_eV": 1.22, "final-state_part_in_r²SCAN_eV": -1.45}], "in_r²SCAN": {"bader_charge_without_and_with_the_hole_e": [-0.87, -0.58], "species'_gain_of_bader_electrons_with_the_hole": 0.32, "correction_for_the_hole's_images_already_included_eV": 2.79}}, {"line": "Cl 2p3/2", "atom": "Cl3", "which_is": "Cl in MoO2Cl2, bonded to Mo", "atoms_like_it_with_itself": 2, "bond_lengths_ang": {"Mo": [2.26]}, "height_over_the_clean_face's_outermost_heavy_atom_ang": 0.6, "rerun": "So r²SCAN and HSE06 were run again from r²SCAN's own ground state, which stops sooner, with less of that transfer, and those are the values here. Where a transfer is real, the first value may be the better one. PBEsol's correction for the images takes the new dipole too. At first r²SCAN gave 205.75 eV.", "doubt": "Its energy was slow to settle, probably as electrons drifted into a level that the hole pulls down. So every functional's value may include some or all of that transfer, and a measured line may be split, or lie higher. ", "binding_energy_eV": {"r²SCAN": 205.99, "HSE06": 206.14, "PBEsol": 205.89}, "shifts": [{"from": "free MoO2Cl2's Cl bonded to Mo", "eV": {"r²SCAN": -0.56, "HSE06": -0.44, "PBEsol": -0.68}, "initial-state_part_in_r²SCAN_eV": 0.83, "final-state_part_in_r²SCAN_eV": -1.39}], "in_r²SCAN": {"bader_charge_without_and_with_the_hole_e": [-0.42, 0.15], "species'_gain_of_bader_electrons_with_the_hole": 0.26, "range_of_the_like_atoms'_initial-state_shifts_from_this_one_eV": [0.0, 0.17], "correction_for_the_hole's_images_already_included_eV": 2.89}}, {"line": "Hf 4f7/2", "atom": "Hf4", "which_is": "surface Hf bonded to 5 O and F, and to O of the species", "atoms_like_it_with_itself": 1, "bond_lengths_ang": {"O": [1.96, 2.04, 2.07, 2.16, 2.39], "F": [2.12], "species O": [2.39]}, "height_over_the_clean_face's_outermost_heavy_atom_ang": -3.4, "binding_energy_eV": {"r²SCAN": 22.38, "HSE06": 22.4, "PBEsol": 22.01}, "shifts": [{"from": "the substrate's own line", "eV": {"r²SCAN": 0.5, "HSE06": 0.52, "PBEsol": 0.45}, "initial-state_part_in_r²SCAN_eV": 0.46, "final-state_part_in_r²SCAN_eV": 0.04}], "in_r²SCAN": {"bader_charge_without_and_with_the_hole_e": [2.65, 2.81], "correction_for_the_hole's_images_already_included_eV": 2.48}}, {"line": "F 1s", "atom": "F5", "which_is": "surface F bonded to Hf, and to Mo of the species", "atoms_like_it_with_itself": 1, "bond_lengths_ang": {"Hf": [2.12], "species Mo": [2.18]}, "height_over_the_clean_face's_outermost_heavy_atom_ang": -2.0, "binding_energy_eV": {"r²SCAN": 691.17, "HSE06": 691.16, "PBEsol": 691.1}, "in_r²SCAN": {"bader_charge_without_and_with_the_hole_e": [-0.75, -0.03], "correction_for_the_hole's_images_already_included_eV": 2.71}}, {"line": "Hf 4f7/2", "atom": "Hf6", "which_is": "surface Hf bonded to 3 O and 3 F, and to O of the species", "atoms_like_it_with_itself": 1, "bond_lengths_ang": {"O": [1.96, 2.03, 2.04], "F": [2.18, 2.22, 2.22], "species O": [2.28]}, "height_over_the_clean_face's_outermost_heavy_atom_ang": -2.7, "binding_energy_eV": {"r²SCAN": 22.6, "HSE06": 22.64, "PBEsol": 22.22}, "shifts": [{"from": "the substrate's own line", "eV": {"r²SCAN": 0.72, "HSE06": 0.76, "PBEsol": 0.66}, "initial-state_part_in_r²SCAN_eV": 0.56, "final-state_part_in_r²SCAN_eV": 0.16}], "in_r²SCAN": {"bader_charge_without_and_with_the_hole_e": [2.7, 2.88], "correction_for_the_hole's_images_already_included_eV": 2.52}}], "agreement_of_the_functionals": {"shifts_whose_sign_they_agree_on": 5, "shifts_whose_sign_they_disagree_on": 0, "their_mean_span": "0.18 eV, or 20% of the shifts' mean size"}, "clean_face's_top_atoms'_binding_energies_in_r²SCAN_eV": ["F bonded to 2 Hf, 1.6 Å deep: 691.22", "Hf bonded to 5 O and F, 3.2 Å deep: 22.53", "O bonded to 3 Hf, 2.7 Å deep: 535.73", "F bonded to Hf, 0.0 Å deep: 690.53", "Hf bonded to 6 O and F, 3.5 Å deep: 22.35", "Hf bonded to 5 F and O, 1.8 Å deep: 23.44", "Hf bonded to 3 O and 4 F, 2.7 Å deep: 22.87", "Hf bonded to 4 O and 2 F, 3.4 Å deep: 22.77"], "structure": {"about": "In Å, with z along the outward normal. The atoms with lines are numbered, and the rest of the species and the slab's nearest atoms follow.", "cell_ang": [[11.045, 0.0, 0.0], [-0.301, 10.819, 0.0], [0.0, 0.0, 25.0]], "atoms": ["Mo1 0.00 0.00 0.00", "O2 -1.46 0.78 -0.46", "Cl3 -0.09 -2.12 0.76", "Hf4 0.94 -0.32 -3.26", "F5 -0.45 -1.07 -1.84", "Hf6 -2.36 1.14 -2.52", "O 1.30 0.45 -1.03", "Cl 0.51 0.98 1.93", "O -3.15 2.26 -3.92", "O 0.08 -0.88 -4.93", "O -2.50 -0.35 -3.89", "O 1.88 1.25 -4.16", "O -0.48 1.31 -3.29", "O 2.94 -0.83 -3.13", "F -3.61 -0.50 -1.82", "F -1.73 3.13 -1.78", "F -4.08 2.18 -1.58", "O 1.28 -2.67 -3.55", "O 5.66 0.68 -3.43", "Hf 3.83 0.55 -4.47", "Hf -5.03 2.82 -3.33", "F -1.15 -4.17 -2.73", "Hf -4.40 -1.22 -3.70", "Hf 0.77 -2.63 -5.71", "Hf 0.45 2.64 -4.82", "O -0.08 1.29 -6.25", "Hf 3.52 -2.73 -3.70"]}, "run_times": ["the ground state of a slab in VASP, in PBEsol and then r²SCAN and then HSE06, with its answer to a field (102 atoms): 2,977 s on 16 vCPUs (AMD EPYC).", "a core hole of a slab in VASP, in PBEsol and then r²SCAN and then HSE06, 6 runs (102 atoms): 1,484 to 1,994 s each on 16 vCPUs (AMD EPYC, Intel Xeon).", "a core hole of a slab in VASP, in r²SCAN and then HSE06, 3 runs (102 atoms): 1,476 to 2,067 s each on 16 vCPUs (Intel Xeon)."]}